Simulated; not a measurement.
{"formula": "Ag3FeF8", "space_group": "P1", "property": "magnetic ground state among collinear orders", "method": {"name": "r²SCAN", "program": "dft", "known_error": "On insulators without a U in our tests, it told rightly whether a magnet has a net moment or is an antiferromagnet in 124 of 135, missed measured ordered moments by 0.4 μB on average, and gave an order to 9 of 22 that really have none. Its competing phases and elements may have used any of our builds. Put on one zero, their energies agreed within 0.13 meV per atom in nine of ten, but about one magnetic run in fifty ended in another state."}, "notes": ["The moments are spins alone, and a site's is that within a sphere whose radius is about 0.4 of its atom's shortest bond.", "A label such as Ag1 counts that element's sites, in the structure's order."], "caution": "Some of these results are doubtful; see the notes after them.", "values": {"magnetic_order": "antiferromagnetic", "kind_of_order_is_decided_in_this_method": false, "net_moment_μB_per_formula_unit": 0.0, "site_moments_μB": {"Ag1": [0.54, -0.54], "Ag3": [0.43, -0.43], "Ag2": [0.05, -0.05], "Fe": [3.93, -3.93], "F6": [0.18, -0.18], "F2": [0.18, -0.18], "F5": [0.14, -0.14], "F4": [0.12, -0.12]}, "list_of_orders_from_another_structure_or_filling": [{"order": "Ag opposed to Fe (spins opposed in all of the Ag–Fe pairs at 3.29 Å, all at 3.44 Å, none of the Ag–Ag pairs at 4.29 Å, none at 4.33 Å and all of the Ag–Fe pairs at 5.23 Å)", "energy_meV_per_magnetic_atom": -14.9}, {"order": "spins opposed in all of the Ag–Fe pairs at 3.29 Å, 3/4 at 3.44 Å, half of the Ag–Ag pairs at 4.29 Å, half at 4.33 Å and 1/4 of the Ag–Fe pairs at 5.23 Å", "energy_meV_per_magnetic_atom": -10.0}, {"order": "spins opposed in half of the Ag–Fe pairs at 3.29 Å, half at 3.44 Å, all of the Ag–Ag pairs at 4.29 Å, none at 4.33 Å and half of the Ag–Fe pairs at 5.23 Å", "energy_meV_per_magnetic_atom": -8.3}, {"order": "parallel spins", "energy_meV_per_magnetic_atom": 0}]}, "structure": {"cell": {"a": 5.508, "b": 6.034, "c": 6.609, "alpha": 88.93, "beta": 88.43, "gamma": 63.89}, "sites": [["Ag", "1a", 0, 0, 0], ["Ag", "1a", 0.0024, 0.5044, 0.7447], ["Ag", "1a", 0.4949, 0.5018, 0.2491], ["Fe", "1a", 0.9905, 0.0214, 0.4943], ["F", "1a", 0.1888, 0.6559, 0.4877], ["F", "1a", 0.2032, 0.6115, 0.0091], ["F", "1a", 0.2167, 0.0052, 0.2579], ["F", "1a", 0.2172, 0.0712, 0.6793], ["F", "1a", 0.7239, 0.0381, 0.3154], ["F", "1a", 0.7914, 0.3911, 0.0032], ["F", "1a", 0.7939, 0.3891, 0.4861], ["F", "1a", 0.806, 0.9674, 0.7352]], "relaxed_in": "r²SCAN", "starting_structure": "a calculated one from the Alexandria database"}, "ground_state": {"method": "r²SCAN", "program": "dft", "energy_above_hull_meV_per_atom": 71}, "notes_on_the_results": {"notes": ["By their coarse meshes of k-points, the list's energies can be several meV off.", "The runs in the list of orders had another structure, spin state or filling of the orbitals than the ground state, so their energies don't measure the coupling of its spins.", "The crystal's relaxation began in space group C222 with 12 atoms in the primitive cell, and didn't keep that symmetry.", "The magnetic order is undecided, since the lowest states are too close to rank with confidence. One of them has a net moment of 3.0 μB per formula unit, and the values are for another. Spins are opposed in all of the Ag1–Fe pairs at 3.27 Å and in all at 3.34 Å. The spins form (1 −1 2) layers 1.2 Å apart, two up and two down.", "This is the lowest state found from 17 collinear starts. The list's distances and energies, per magnetic atom, are from rougher runs with fewer k-points, on the structure to which parallel spins first relaxed. The order that ends lowest has all of Ag–Fe at 3.29 Å, all at 3.44 Å and none at 5.23 Å opposed. With the two compared states relaxed and with the full k-points, this state lies 15.6 meV per magnetic atom below parallel spins. The order that is lowest in the list ends 0.2 meV per magnetic atom above this one. The list leaves out further states, from −6.7 up. The atoms that count as magnetic here are 2/3 of the Ag and all of the Fe.", "Parallel spins gain 25 meV per magnetic atom by a distortion that changes the crystal's symmetry, to which an opposed order led, and the comparison allows for that.", "Without a U, the gap in r²SCAN of a compound with moments on an open d shell can be several times too narrow."]}}